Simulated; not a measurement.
{"formula": "Ta2O5", "space_group": "Pmma", "property": "vacancy", "of": {"defect": "O vacancy", "charge": 0}, "method": {"name": "r²SCAN supercell, relaxed in a fixed cell", "program": "dft", "known_error": "In 25 pure metals the vacancy's energy was 0.3 eV from the measured one on average and up to 1.1 eV off, and O's in twelve oxides 0.8 eV and up to 1.9; no alloy or metallic compound was checked, and of magnetic compounds only two oxides, whose O vacancies were 0.3 and 0.9 eV too high."}, "notes": ["Only the neutral defect was calculated, though in a crystal with a gap a charged one may cost less.", "An element's sites are numbered in the order in which the structure lists them.", "The values leave out spin–orbit coupling.", "The remaining notes are on the crystal's structure and ground state.", "The gap in r²SCAN is typically 20 to 30% too narrow, by our tests."], "caution": "The crystal's structure or ground state is in some doubt; see the notes after the results.", "structure": {"cell": {"a": 7.337, "b": 3.841, "c": 6.178}, "sites": [["Ta", "2a", 0, 0, 0], ["Ta", "2e", 0.25, 0, 0.4677], ["O", "2b", 0, 0.5, 0], ["O", "2e", 0.25, 0, 0.1238], ["O", "2f", 0.25, 0.5, 0.4335], ["O", "4i", 0.0644, 0, 0.6871]], "relaxed_in": "r²SCAN", "starting_structure": "a calculated one from the Materials Project"}, "values": {"formation_energy_with_its_atom_put_in_its_element_eV": null, "element_as": null, "change_of_net_moment_muB": null}, "ground_state": {"method": "r²SCAN", "program": "dft", "energy_above_hull_meV_per_atom": 43, "magnetic_order": "none"}, "notes_on_the_results": {"notes": ["Its energy isn't settled. The crystal itself has a lower form, into which the defect lets it relax. With the atom put back, the supercell of 84 atoms relaxes to 16 meV per atom under the crystal, or 1.37 eV in all. There O has moved furthest, by 0.25 Å, and to within 0.1 Å the space group is Cmce. In a supercell of 84 atoms that repeats every 10.3 Å, the calculation gave 4.77 eV for the vacancy on O1, against O₂ molecules. That is after 0.73 eV was taken off, by an estimate, for electrons or holes that crowd the bands. The vacancy is set against the supercell relaxed without it, which lies 1.37 eV under the undistorted crystal. A lone vacancy's energy in this crystal may be very different, so nothing here counts as a value. A learned potential (PET-OMat) finds the crystal itself ready to distort, as DFT does, so DFT started from the undistorted crystal. Other minima weren't looked for, and one may be lower.", "The remaining notes are on the crystal's structure and ground state.", "The crystal lies 43 meV per atom above another structure of this formula, one built by analogy with a form of Nb₂O₅, in space group C2/c.", "Another structure of this formula, one from the Materials Project in space group C2/m, lies 29 meV per atom below the crystal."]}, "run_times": {"this_property": ["The learned potential PET-OMat, relaxations of a supercell with a vacancy (83 atoms, 4 defect positions): 1.9 min on 16 vCPUs (AMD EPYC).", "r²SCAN relaxation in a fixed cell, 5 runs (9 k-points): from 29 s (84 atoms, 6 steps) to 2.2 min (83 atoms, 24 steps) on 16 vCPUs (AMD EPYC), summing to 5.5 min.", "r²SCAN single point, 11 runs: from 29 s (84 atoms, 18 k-points) to 97 s (83 atoms, 9 k-points, spin-polarised) on 16 vCPUs (AMD EPYC), summing to 8.8 min.", "r²SCAN single point, 2 runs (14 atoms): 9 s (54 k-points) and 25 s (108 k-points) on 4 vCPUs (AMD EPYC).", "Together these used 4.3 vCPU-hours.", "Its runs, timed or not, include those on the perfect crystal, but not any shared ones behind its element's energy."]}}